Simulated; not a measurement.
{"formula": "La5CoSn", "space_group": "P4/mmm", "property": "magnetic ground state among collinear orders", "method": {"name": "r²SCAN", "program": "dft", "known_error": "On metals of V to Ni other than oxides and halides in our tests, it told rightly whether a magnet has a net moment or is an antiferromagnet in 82 of 96, made strong magnets' net moments 14% too large on average, and gave moments to 13 of 22 that have no magnetic order. Its competing phases and elements may have used any of our builds. Put on one zero, their energies agreed within 0.13 meV per atom in nine of ten, but about one magnetic run in fifty ended in another state."}, "notes": ["The moments are spins alone, and a site's is that within a sphere whose radius is about 0.4 of its atom's shortest bond.", "A label such as La1 counts that element's sites, in the structure's order.", "The values with spin–orbit coupling rest on a further run, with no atom moved and the spins started along c. All the others leave it out.", "The polarisation is averaged over about 0.1 eV.", "Moments that are too large can reverse the polarisation's sign, as they do in iron.", "r²SCAN puts the magnetic metals Cr, Fe and Co too low in energy beside many of their compounds, so one that has been made can seem unstable, most of all where that element is among its competing phases.", "In our tests r²SCAN made most magnetic metals' net moments too large, a few by over half. A weak moment can be several times too large, and even a large one may not be real."], "caution": "Some of these results are doubtful; see the notes after them.", "values": {"magnetic_order": "ferromagnetic", "kind_of_order_is_decided_in_this_method": false, "net_moment_μB_per_formula_unit": 1.43, "magnetisation_T": 0.079, "site_moments_μB": {"La1": 0.45, "La2": -0.03, "Co": 1.18, "Sn": -0.06}, "spin_polarisation_at_fermi_level_percent": 21, "with_spin_orbit": {"sizes_of_spin_moments_μB": {"La": {"from": 0.03, "to": 0.45}, "Co": 1.18}, "net_spin_moment_μB_per_formula_unit": 1.43}, "without_it_on_the_same_k_points": {"sizes_of_spin_moments_μB": {"La": {"from": 0.03, "to": 0.45}, "Co": 1.18}, "net_spin_moment_μB_per_formula_unit": 1.43}, "list_of_orders": [{"order": "parallel spins", "energy_meV_per_magnetic_atom": 0}, {"order": "spins opposed in all of the Co–La1 pairs at 4.15 Å, all of the La1–La1 pairs at 5.04 Å and all of the Co–Co pairs at 5.04 Å", "energy_meV_per_magnetic_atom": 8.6}, {"order": "spins opposed in none of the Co–La1 pairs at 4.15 Å, 1/4 of the La1–La1 pairs at 5.04 Å and 1/4 of the Co–Co pairs at 5.04 Å (0.3 μB on La)", "energy_meV_per_magnetic_atom": 50}]}, "structure": {"cell": {"a": 5.043, "c": 8.304}, "sites": [["La", "1a", 0, 0, 0], ["La", "4i", 0, 0.5, 0.3025], ["Co", "1b", 0, 0, 0.5], ["Sn", "1c", 0.5, 0.5, 0]], "relaxed_in": "r²SCAN", "starting_structure": "a calculated one from the Alexandria database"}, "ground_state": {"method": "r²SCAN", "program": "dft", "energy_above_hull_meV_per_atom": 74}, "notes_on_the_results": {"notes": ["By their coarse meshes of k-points, the list's energies can be several meV off.", "The magnetic order is undecided, since the lowest states are too close to rank with confidence. One of them has opposed spins and no net moment, and the values are for another.", "This is the lowest state found from 12 collinear starts. The list's distances and energies, per Co, are from rougher runs with fewer k-points, on the structure relaxed from parallel spins. With the two compared states relaxed and with the full k-points, the best other state lies 2.5 meV per Co higher. The list leaves out further states, from +54 up."]}}